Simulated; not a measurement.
{"formula": "Sr2Ag3Au", "space_group": "Cm", "property": "relaxed structure and formation energy", "method": {"name": "r²SCAN", "program": "dft", "known_error": "On alloys and other crystals with few anions or none in our tests, it missed measured formation enthalpies by 0.05 eV per atom and volumes by 1.5% on average. Its competing phases and elements may have used any of our builds. Put on one zero, their energies agreed within 0.13 meV per atom in nine of ten, but about one magnetic run in fifty ended in another state."}, "notes": ["A learned potential took the relaxation's first steps, and DFT finished it. No distortion of lower symmetry was looked for, except any that an order of spins or orbitals brings, so the crystal may be unstable against one.", "The values with spin–orbit coupling rest on a further run, with no atom moved. All the others leave it out.", "The hull is built from a list of measured and predicted phases of these elements, in the same method. Most of those were relaxed by a learned potential and then loosely by DFT, which in a few left the potential's cell as it was.", "In our tests the cohesive energies of 22 transition metals missed by 0.4 eV per atom on average, and a compound carries its elements' errors in proportion.", "The states at the Fermi level are averaged over about 0.1 eV.", "A label such as Sr1 counts that element's sites, in the structure's order.", "The formation energy is relative to fcc Sr (ferromagnetic in r²SCAN, unlike the real metal; the moments lower that metal by about 8 meV per Sr atom), fcc Ag and fcc Au.", "Our list of phases has no other structure of this formula, so none was compared."], "values": {"formation_energy_eV_per_atom": -0.431, "energy_above_hull_meV_per_atom": 1, "cohesive_energy_eV_per_atom": 3.03, "band_gap_eV": 0.0, "states_at_fermi_level_per_eV_per_atom": 0.33, "unenhanced_sommerfeld_coefficient_mJ_per_K2_per_mol_of_atoms": 0.77, "density_g_per_cm3": 7.64, "volume_Å3_per_atom": 25.21, "magnetic_order": "none", "formation_energy_with_spin_orbit_eV_per_atom": -0.428, "band_gap_with_spin_orbit_eV": 0.0, "states_at_fermi_level_with_spin_orbit_per_eV_per_atom": 0.33, "dimensions_of_bonding": 3, "is_polar": true, "nearest_neighbours_Å": {"Ag–Ag": 2.78, "Ag–Au": 2.81, "Sr–Au": 3.29, "Sr–Ag": 3.3}, "neighbours": {"Sr1": "3 Au (1 at 3.29 and 2 at 3.32 Å), 9 Ag at 3.30 to 3.49 Å and 2 Sr at 3.85 and 3.92 Å", "Sr2": "9 Ag at 3.30 to 3.50 Å, 3 Au (2 at 3.41 and 1 at 3.56 Å) and 2 Sr at 3.85 and 3.92 Å", "Ag1": "3 Ag (2 at 2.78 and 1 at 2.99 Å), 1 Au at 2.81 Å and 6 Sr (2 at 3.30, 1 at 3.32 and 3 at 3.48 Å)", "Ag2": "2 Ag at 2.80 and 2.99 Å, 2 Au at 2.81 Å and 6 Sr at 3.30 to 3.49 Å", "Ag3": "3 Ag (2 at 2.78 and 1 at 2.80 Å), 1 Au at 3.06 Å and 6 Sr at 3.30 to 3.50 Å", "Au": "4 Ag (3 at 2.81 and 1 at 3.06 Å) and 6 Sr at 3.29 to 3.56 Å"}, "lowest_mixture_of_other_formulas": [{"formula": "SrAg2", "space_group": "Imma", "share_of_atoms": 0.5, "formation_energy_eV_per_atom": -0.287, "structure_is_from": "the Materials Project"}, {"formula": "SrAgAu", "space_group": "Pnma", "share_of_atoms": 0.5, "formation_energy_eV_per_atom": -0.576, "structure_is_by_analogy": true}], "energy_above_that_mixture_meV_per_atom": 1}, "structure": {"cell": {"a": 11.188, "b": 4.787, "c": 7.644, "beta": 132.35}, "sites": [["Sr", "2a", 0, 0, 0], ["Sr", "2a", 0.0864, 0, 0.5898], ["Ag", "2a", 0.3768, 0, 0.5755], ["Ag", "2a", 0.3813, 0, 0.1884], ["Ag", "2a", 0.7052, 0, 0.3989], ["Au", "2a", 0.7047, 0, 0.9979]], "relaxed_in": "r²SCAN", "before_relaxation": {"source": "a calculated one from the Alexandria database", "space_group": "Cm", "cell": {"a": 11.339, "b": 4.801, "c": 7.696, "beta": 131.86}, "sites": [["Sr", "2a", 0, 0, 0], ["Sr", "2a", 0.0829, 0, 0.586], ["Ag", "2a", 0.376, 0, 0.5782], ["Ag", "2a", 0.3793, 0, 0.1832], ["Ag", "2a", 0.7028, 0, 0.4004], ["Au", "2a", 0.7018, 0, 0.9919]]}}, "notes_on_the_results": {"notes": ["The relaxed crystal is itself among the listed phases, one from Alexandria.", "No lower state came from starting with parallel spins."]}, "run_times": {"relaxation_and_ground_state": ["The learned potential PET-MAD, first guess at the structure, which DFT may not use (6 atoms): 14 s on 4 vCPUs (AMD EPYC).", "r²SCAN single point, 5 runs (6 atoms): from 13 s (240 k-points, light settings) to 30 s (576 k-points) on 4 vCPUs (AMD EPYC), summing to 1.9 min.", "r²SCAN relaxation (6 atoms, 256 k-points, 4 steps): 13 s on 16 vCPUs (AMD EPYC).", "r²SCAN single point with band energies (6 atoms, 320 k-points, bands at 404 k-points): 15 s on 16 vCPUs (AMD EPYC).", "r²SCAN single point with density of states (6 atoms, 144 k-points, 1,152-point k-mesh for the density of states): 18 s on 16 vCPUs (AMD EPYC).", "r²SCAN+SOC single point with density of states (6 atoms, 144 k-points, 1,152-point k-mesh for the density of states): 48 s on 16 vCPUs (AMD EPYC).", "Together these used 33 vCPU-minutes."]}}